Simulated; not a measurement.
{"formula": "Li4NpO5", "space_group": "I4/m", "property": "surface energy and band edges", "of": {"face": "(1 1 0)", "termination": "Li, with O at 0.10 Å and Li at 0.80 Å beneath it as cut"}, "method": {"name": "r²SCAN on a slab, with HSE06 for the band edges that are marked so", "program": "dft", "known_error": "Magnets with a gap are untested, and on ten faces of other crystals ionisation energies were on average 0.8 eV too low in r²SCAN and 0.4 eV off in HSE06, and up to 1.7 and 1.1 too low."}, "notes": ["The slab was started in the crystal's magnetic order, and no other was tried at the face.", "Its f electrons can settle in other orbitals than the crystal's, which isn't checked directly. In our tests that moved a metal's surface energy by about 0.1 J/m², and made an oxide's far too high.", "The band edges are the crystal's own, and leave out the face's states in the gap.", "The moments are sizes, for each element's outermost atoms, however deep those lie. Each is within a sphere whose radius is about 0.4 of its atom's shortest bond, so a change in that bond at the face changes the value by that alone.", "The cut breaks 28.9 Li–O (2.02 to 2.28 Å) bonds per nm², for the two new faces together.", "The slab's atoms weren't shaken in DFT, so any distortion that orders the orbitals at the face may have been missed. In our tests with a U on six faces whose ions have a choice of orbitals, shaking lowered two surface energies, by 12 and 23%.", "The slab is bare and stoichiometric. A learned potential (PET-OMat) chose its cut and starting positions, from which r²SCAN relaxed it, with its middle held. A reconstruction may have been missed.", "The remaining notes are on the crystal's structure and ground state.", "A partly filled 5f shell has several states in r²SCAN, and a calculation can end in one that is up to 0.1 eV per atom above the lowest, with another gap and another ranking of the magnetic orders.", "The ground state's moments on neptunium are the spins alone, without the orbital moments that spin–orbit coupling brings. The real moments on neptunium, and their order, may be quite different, or they may vanish.", "r²SCAN puts the filled 5f levels of neptunium too high and the empty ones too low, so the real gap may be much wider than r²SCAN's, as it was by 1.5 to 2 eV in our tests of three dioxides.", "With spin–orbit coupling a gap in r²SCAN is usually too narrow, so it needn't be nearer the real one than the gap without.", "r²SCAN can choose the wrong magnetic order, or give one to a crystal that really has none."], "values": {"surface_energy_J_per_m2": 0.59, "ionisation_energy_eV": 5.16, "electron_affinity_eV": 3.13, "ionisation_energy_hse06_eV": 6.67, "electron_affinity_hse06_eV": 2.57, "gap_at_face_eV": 1.9, "filled_surface_states_above_valence_top_eV": 0.13, "tensile_surface_stress_averaged_over_directions_N_per_m": -0.4, "outer_atoms_move_out_from_slab_middle_A": {"Li": -0.16}, "moment_within_spheres_of_topmost_atoms_μB": {"Np": 0.95}, "their_moment_within_spheres_in_the_crystal_μB": {"Np": 0.97}}, "structure": {"cell": {"a": 6.654, "c": 4.416}, "sites": [["Li", "8h", 0.1886, 0.4153, 0], ["Np", "2a", 0, 0, 0], ["O", "2b", 0, 0, 0.5], ["O", "8h", 0.0871, 0.7132, 0]], "relaxed_in": "r²SCAN", "starting_structure": "a calculated one from the Materials Project", "slab": {"atoms": 200, "thickness_A": 23.5, "surface_cell": {"a": 8.83, "b": 9.41, "gamma": 90.0}}}, "ground_state": {"method": "r²SCAN", "program": "dft", "energy_above_hull_meV_per_atom": 0, "magnetic_order": "antiferromagnetic"}, "notes_on_the_results": {"notes": ["The values leave out spin–orbit coupling, which takes the crystal's gap from 2.03 to 1.66 eV, and can move both band edges."]}, "run_times": {"this_property": ["The learned potential PET-OMat, first guess at the structure, which DFT may not use (40 atoms): 10 s on 4 vCPUs (AMD EPYC).", "The learned potential PET-OMat, screening and relaxations of candidate slabs, 6 runs: from 7 s (at most 96 atoms) to 9.0 min (at most 200 atoms, 8 faces) on 16 vCPUs (AMD EPYC), summing to 16 min.", "r²SCAN relaxation in a fixed cell, 6 runs (spin-polarised, cell with vacuum): from 16 min (120 atoms, 4 k-points, 5 steps) to 4.7 h (200 atoms, 6 k-points, 8 steps) on 16 vCPUs (Intel Xeon), summing to 6.8 h.", "r²SCAN single point, 13 runs (spin-polarised): from 22 s (40 atoms, 54 k-points) to 2.3 h (200 atoms, 6 k-points, cell with vacuum) on 16 vCPUs, summing to 4.1 h.", "r²SCAN single point with band energies, 4 runs (spin-polarised): from 19 s (40 atoms, 3×3×3 k-mesh, bands at 1 k-point) to 1.9 h (200 atoms, 6 k-points, bands at 17 k-points, cell with vacuum) on 16 vCPUs, summing to 3.0 h.", "HSE06 single point with band energies, 2 runs (40 atoms, 3×3×3 k-mesh, bands at 1 k-point, spin-polarised): 4.6 to 4.8 min each on 16 vCPUs (Intel Xeon).", "PBEsol+U single point, 2 runs (40 atoms, 2×2×2 k-mesh, spin-polarised): 7 to 9 s each on 4 vCPUs (AMD EPYC).", "PBEsol+U search for the lowest filling of the orbitals (40 atoms, 2×2×2 k-mesh, spin-polarised, light settings): 12 s on 4 vCPUs (AMD EPYC).", "HSE06 single point, 3 runs (120 atoms, spin-polarised, cell with vacuum): from 78 min (2 k-points) to 4.9 h (4 k-points) on 32 vCPUs (Intel Xeon), summing to 10 h.", "Together these used 560 vCPU-hours.", "These runs were for 3 cuts of its faces together."]}}